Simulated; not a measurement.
{"defect": "a dangling bond on Si, backed by two Ge and one O", "passivant": "Br", "place": "0.4 Å into the Si₀.₇₅Ge₀.₂₅ from interface 4, the lower (001) face of Si₀.₇₅Ge₀.₂₅ under SiO₂", "stack": "HfO₂/SiO₂ on Si₀.₇₅Ge₀.₂₅(001)", "series": ["one dangling bond's passivants (at H114, a dangling bond on Si, backed by two Ge and one O) in a stack of HfO₂/SiO₂ on Si₀.₇₅Ge₀.₂₅(001), by the passivant", "Br on the dangling bonds in a stack of HfO₂/SiO₂ on Si₀.₇₅Ge₀.₂₅(001)", "Br, at the dangling bond that H114 leaves in a stack of HfO₂/SiO₂ on Si(001), and in stacks of the same bonding, by the channel's share of Ge"], "model": "The clean cell has 289 atoms and is 10.9 × 10.9 Å in the plane. It repeats 16 Å of Si₀.₇₅Ge₀.₂₅, 6 Å of amorphous SiO₂, 10 Å of amorphous HfO₂ and 6 Å of amorphous SiO₂, with no vacuum. The cell is a periodic stack of 16 Å of Si₀.₇₅Ge₀.₂₅(001), at Si's r²SCAN lattice in the plane, and 10 Å of amorphous HfO₂, of about 9.5 g/cm³, with 6 Å of amorphous SiO₂ between them on each side. The alloy is ordered, and its outermost plane on each face is all Si. The channel's two faces have 24 Si–O and 4 Si–H bonds, and 2 Si–Si between their own atoms. The film has just enough oxygen to close every shell. The learned potentials NEP89 and PET-MAD melted the film and cooled it over about 160 ps, with restraints that kept the faces' chosen bonds, the layers and a small dipole, and kept it from crystallising. It was chosen from several such quenches for a clean gap and a weak field in the channel, in r²SCAN, as HfO₂/SiO₂ on Si(001), whose elements were then changed. r²SCAN made and undid 12 defects in it, to let it settle, and relaxed its atoms and its period. A real interface has many local structures, and this is only one model.", "method": "Plane-wave PAW DFT in our DFT code, with waves that fade out about a cutoff of 510 eV and end at 561, the one k-point (¼, ¼, ¼) and 0.01 eV of Gaussian smearing. The meta-GGA r²SCAN and the screened hybrid HSE06 each relaxed all the atoms, at a fixed lattice. The learned potential PET-MAD, which knows no charge, relaxed 10 starts of the bare defect and 40 with the passivant, and proposed their forms. Rough neutral single points, and then the relaxed states' orbitals, suggested which charges could be stable with the Fermi level between about -1.6 and 2.5 eV on HSE06's scale below. No charge past ±4 was tried, nor past ±2 in a cell that differs from the clean one only by an O atom or an added H. r²SCAN relaxed the likeliest forms, and any that were built by rule, with the charge +1, 0 or −1 when bare and 0 with the passivant. In each charge that the passivated one held, it also relaxed any new form among the lowest two that another learned potential found from those forms and 32 or more distortions. For the passivated defect that search had two rounds, whose starts and forms are counted together, repeats included. The second had more and other distortions, and handed up to twice as many forms to r²SCAN. HSE06 relaxed the lowest of them, and further starts. Each charge's lowest state was then solved again with a free spin and a search for lower electronic states. A charge counts only if it stays at the defect, and its periodic images are removed by this study's own solution of Komsa and Pasquarello's model for layered dielectrics. The single points are only of the charges that HSE06 holds. So small a cell can't show a shallow level. A layer's band edges are calculated apart, in the same functional on a k-mesh, and lined up by the potential at its inner atoms. They are the bulk material's, and lack a thin layer's confinement, though a monolayer's are those of the lone sheet. A crystal's have r²SCAN's shift from spin–orbit coupling, which nothing else has, and a glass's lie in the tails of its bands. No energy has vibrations or temperature.", "known_errors": "Against 10 measured activation energies of H₂'s reaction with dangling bonds and of the H's loss, with zero-point terms, HSE06 was 0.35 eV off on average (16% of their size). That missed our marks, but beat predicting no change between like cases. The others' mean misses were: HISS 0.36 eV (17%), r²SCAN 0.39 eV (18%). At the Si and Ge of a channel, its barriers counted from H₂ in the gas were on average 0.33 eV too low (21%), and its energies to free an H atom 0.48 eV too high (18%). Some of the measured barriers count from H₂ dissolved in the oxide, which could move that first error by 0.1 eV (6%) either way. Those are all in Si, SiGe, SiC or SiO₂, and no other material's, passivant's or step's energy was checked. r²SCAN's anharmonic X–H stretches were on average 2.6% from 12 measured ones, some of them on free surfaces. That failed our check, as it did no better between like cases than predicting no change. Against 10 measured levels of dangling bonds at Si and SiC under SiO₂, HSE06 was 0.58 eV off on average (28% of the gap). That failed our check, as it did no better between like cases than predicting no change. On Si its +1/0 levels were on average 0.31 eV too low (28%), and its 0/−1 levels 0.13 eV too high (12%). On SiC those of a C adatom over a second-layer C, which may not be the measured centre, were 2.01 eV too high (62%). Against 46 measured levels of main-group defects in bulk crystals, placed in the middle of such stacks' channels, HSE06 gave a value for 43, and was 0.13 eV off on average (7% of the gap). That missed our marks, but beat predicting no change between like cases. Against 24 measured levels of transition metals placed likewise, HSE06 was 0.18 eV off on average (13% of the gap). That passed our check. Against 9 measured levels in insulators, which are less surely assigned, HSE06 gave a value for 7, and was 0.54 eV off on average (8% of the insulator's calculated gap), mostly too low. That missed our marks, but beat predicting no change between like cases. Against 36 measured valence offsets at insulators, HSE06 was 0.73 eV off on average (36% of their size), mostly too low. That missed our marks, but beat predicting no change between like cases. HSE06's isotropic hyperfine couplings were a median of 22% from 9 measured ones. That missed our marks, but beat predicting no change between like cases. This stack's HSE06 barrier for holes from amorphous HfO₂ into amorphous SiO₂, as a mean over its interfaces, is 0.54 eV (53%) under the median of 2 laboratories' measurements. A 4×4 k-mesh moved r²SCAN's formation energies of seven defects by up to 0.03 eV (about 1%) in a stack on Si that is 12 Å wide, and a Si vacancy's by 0.18 eV (about 5%) in one of 11 Å. The search for forms had one round unless the method says two, and it can miss a lower one, above all in a glass. After one round, a harder search put some charge over 0.1 eV lower in r²SCAN in 18 of 70 random defects, by 0.55 eV on average (19% of those formation energies) and up to 1.3. After two, a third round did so in 8 of 50 others, by 0.47 eV on average (23% of those formation energies) and up to 1.0. A state with fewer than two unpaired electrons had our DFT code's light search for lower electronic states, and its standard one lowered none of 180 such states. In 139 defects, VASP's r²SCAN levels on the same structures differed by 0.02 eV on average (0.8% of the first layer's HSE06 gap). In 73 cases drawn at random, a wider search from another seed found a passivated form over 0.1 eV lower in r²SCAN for 21, by up to 3.44 eV (74% of its binding energy). In 69 cases, VASP's r²SCAN binding energy on the same structures differed by 0.03 eV on average (0.5%).", "notes": ["The stack was built round an H atom at this site, so a larger passivant may have less room than one that was there as the insulator grew.", "In each charge the search preferred forms in which the passivant stays as a cap on that atom. One with other bonds can be lower.", "Bare: At a level outside the gap of Si₀.₇₅Ge₀.₂₅, one of the two charges would in time give its carrier to those bands. It stays at the defect here, since this thin cell's gap is wider or its own atoms hold it.", "With the passivant: No other charge was run, as no form had an orbital at the defect that could take one in that range. This cell can't show a shallow level.", "With the passivant: The defect may have further levels in its own layer's wider gap, since a charge whose orbital lies in the bands of Si₀.₇₅Ge₀.₂₅ can't be kept on it here."], "conventions": "Edges, levels and orbitals count from each functional's own valence edge of Si₀.₇₅Ge₀.₂₅, where that layer comes nearest to the bare defect. A built-in field makes that edge vary with depth, which moves any energy that changes the charge. A binding energy is what it takes to remove the passivant, and a reaction energy is negative where passivation gives energy off. An energy at an edge or at mid-gap has the Fermi level there in Si₀.₇₅Ge₀.₂₅, and each defect in its lowest held charge. Atoms keep their numbers in the clean stack, added ones follow those, and z runs across the layers. Each near atom is at its periodic image nearest the defect, so a bond may cross the cell's edge. An IAO charge is an atom's charge in our DFT code's intrinsic atomic orbitals.", "band_edges_eV": {"HSE06": {"Si₀.₇₅Ge₀.₂₅": {"valence": 0.0, "conduction": 0.91}, "amorphous HfO₂": {"valence": -3.5, "conduction": 2.05}, "amorphous SiO₂": {"valence": -4.07, "conduction": 3.4}}, "HISS": {"Si₀.₇₅Ge₀.₂₅": {"valence": 0.0, "conduction": 1.17}, "amorphous HfO₂": {"valence": -3.94, "conduction": 2.42}, "amorphous SiO₂": {"valence": -4.61, "conduction": 3.93}}, "TASK": {"Si₀.₇₅Ge₀.₂₅": {"valence": 0.0, "conduction": 0.84}, "amorphous HfO₂": {"valence": -3.25, "conduction": 2.07}, "amorphous SiO₂": {"valence": -3.86, "conduction": 4.64}}, "r²SCAN": {"Si₀.₇₅Ge₀.₂₅": {"valence": 0.0, "conduction": 0.57}, "amorphous HfO₂": {"valence": -2.99, "conduction": 1.46}, "amorphous SiO₂": {"valence": -3.46, "conduction": 2.9}}, "G₀W₀ from HSE06, in the bulk crystal, on HSE06's scale, with no like correction to the defect's levels": {"known_error": "G₀W₀'s edges aren't shown to be better than the hybrids'. It has no vertex terms or vibrations, its gap of Si is 1.41 eV, or 26% over the 1.12 measured at room temperature, and a start from r²SCAN made seven crystals' gaps 6 to 15% narrower.", "Si₀.₇₅Ge₀.₂₅": {"valence": -0.55, "conduction": 0.63}}}, "binding_energy_eV": {"against a free Br atom": {"with both in charge 0": {"HSE06": 3.67, "HISS": 3.74, "r²SCAN": 3.86}, "at the valence edge": {"HSE06": 3.67, "HISS": 3.67, "r²SCAN": 3.86}, "at mid-gap": {"HSE06": 3.67, "HISS": 3.74, "r²SCAN": 3.86}, "at the conduction edge": {"HSE06": 3.45, "HISS": 3.6, "r²SCAN": 3.77}}}, "reaction_energy_at_mid-gap_eV": {"exchanging atoms with Br₂ molecules": {"HSE06": -2.53, "HISS": -2.68, "r²SCAN": -2.71}, "from HBr, giving off 1/2 H₂": {"HSE06": -1.99, "HISS": -2.11, "r²SCAN": -2.18}}, "effect on the gap of Si₀.₇₅Ge₀.₂₅": {"bare, it has a deep level in the gap; with the passivant, it is neutral across the gap": ["HSE06", "HISS", "r²SCAN"]}, "lowest_held_charges_as_the_Fermi_level_rises_through_that_gap": {"bare": {"HSE06": ["0", "−1"], "HISS": ["+1", "0", "−1"], "TASK": ["0", "−1"], "r²SCAN": ["0", "−1"]}, "passivated": {"HSE06": ["0"], "HISS": ["0"], "r²SCAN": ["0"]}}, "charge_transition_levels_eV": {"bare": {"+1/0": {"HSE06": -0.04, "HISS": 0.07, "TASK": -0.43, "r²SCAN": -0.28}, "0/−1": {"HSE06": 0.7, "HISS": 1.04, "TASK": 0.47, "r²SCAN": 0.48}}, "passivated": "No deep level was found."}, "agreement_of_the_functionals": {"spread_of_the_binding_energy_at_mid-gap": "0.19 eV, or 5% of HSE06's binding energy", "all_give_the_reaction_with_the_elements_one_sign": true, "all_give_one_effect_on_the_gap": true}, "bare_at_mid-gap_in_HSE06": [{"charge": "0", "net_spin_moment_mu_B": 1, "atoms": [{"atom": "Si4", "bonds_angstrom": {"O110": 1.636, "Ge10": 2.368, "Ge15": 2.374}, "bond_angles_degrees": [101.9, 104.2, 111.8], "iao_charge": 0.57, "iao_charge_in_the_clean_stack": 0.73}], "largest_move_of_a_host_atom_angstrom": {"within 5 Å": 0.04, "beyond": 0.01}, "hirshfeld_spins": {"Si4": 0.58}, "hyperfine_couplings_MHz": [{"atom": "Si4", "isotope": "Si-29", "isotropic": -480.3, "principal_values": [-606.5, -418.7, -415.6]}, {"atom": "O110", "isotope": "O-17", "isotropic": -27.8, "principal_values": [-44.9, -19.6, -18.9]}, {"atom": "Si20", "isotope": "Si-29", "isotropic": -24.0, "principal_values": [-33.6, -19.6, -18.8]}, {"atom": "Si19", "isotope": "Si-29", "isotropic": -22.0, "principal_values": [-30.6, -18.3, -17.1]}], "localised_orbitals": [{"eV": -0.48, "spin": "up", "filling": 1.0, "share_on_the_near_atoms": 0.71, "largest_shares": {"Si4": 0.37, "Ge10": 0.09, "Ge15": 0.06}}, {"eV": 1.23, "spin": "down", "filling": 0.0, "share_on_the_near_atoms": 0.68, "largest_shares": {"Si4": 0.37, "Ge10": 0.07, "Ge15": 0.07}}], "included_correction_for_periodic_images_eV": 0.0}], "passivated_in_HSE06": [{"charge": "0", "net_spin_moment_mu_B": 0, "atoms": [{"atom": "Br290", "bonds_angstrom": {"Si4": 2.227}, "iao_charge": -0.21}, {"atom": "Si4", "bonds_angstrom": {"O110": 1.614, "Br290": 2.227, "Ge15": 2.361, "Ge10": 2.366}, "bond_angles_degrees": [101.4, 103.7, 107.7, 109.2, 112.3, 121.1], "iao_charge": 0.82, "iao_charge_in_the_clean_stack": 0.73}], "new_bonds_angstrom": {"Si4–Br290": 2.23}, "largest_move_of_a_host_atom_angstrom": {"within 5 Å": 0.17, "beyond": 0.05}, "included_correction_for_periodic_images_eV": 0.0, "near_atoms_angstrom": {"Br290": [0.47, 0.23, -0.98], "Si4": [-0.47, -0.23, 0.98], "O110": [-1.65, -1.27, 0.6], "Ge15": [1.09, -1.39, 2.33], "Ge10": [-1.66, 1.41, 2.2], "O155": [-2.16, -1.55, -2.49], "O115": [2.63, 2.59, -0.27], "Si3": [-2.58, -2.54, 1.02], "Si7": [2.72, -2.56, 1.09], "O152": [0.69, 3.38, -1.83], "O117": [2.34, -3.19, -0.36], "Si185": [2.29, 3.03, -1.77], "O199": [2.75, 1.86, -2.78], "Ge23": [2.51, 0.08, 3.65], "Si18": [-0.2, 2.72, 3.62], "O177": [3.7, -1.66, -2.07], "Si19": [-2.97, -0.02, 3.64], "Si20": [-0.18, -2.75, 3.81], "O192": [0.97, -1.53, -4.56]}}], "run_times": ["r²SCAN relaxation in our DFT code, 7 runs (288 to 289 atoms): 176 to 595 s each on 16 vCPUs (AMD EPYC, Intel Xeon).", "search of the defect's forms with the learned potential PET-MAD, 3 runs (288 to 289 atoms): 182 to 372 s each on 16 vCPUs (AMD EPYC).", "r²SCAN single point with a search for lower states in our DFT code, 5 runs (288 to 289 atoms): 209 to 419 s each on 32 vCPUs (AMD EPYC).", "r²SCAN rough single points on the proposed forms in our DFT code, 2 runs (288 to 289 atoms): 117 to 159 s each on 16 vCPUs (AMD EPYC, Intel Xeon).", "r²SCAN relaxation in our DFT code, 2 runs (288 atoms): 195 to 267 s each on 32 vCPUs (AMD EPYC).", "HSE06 relaxation in our DFT code, 2 runs (289 atoms): 642 to 836 s each on 32 vCPUs (AMD EPYC, Intel Xeon).", "HSE06 single point with a search for lower states in our DFT code, 4 runs (288 to 289 atoms): 78 to 87 s each on one H200.", "HSE06 relaxation in our DFT code, 3 runs (288 atoms): 27 to 43 s each on one H200.", "HISS single point with a search for lower states in our DFT code, 3 runs (288 atoms): 98 to 116 s each on one H200.", "HISS single point with a search for lower states in our DFT code, 2 runs (289 atoms): 105 to 114 s each on one H100.", "TASK single point with a search for lower states in our DFT code, 4 runs (288 to 289 atoms): 211 to 557 s each on 32 vCPUs (AMD EPYC).", "relaxations with a learned potential, and not DFT, 2 runs (289 atoms): 6 to 10 s each on one shared H100.", "HSE06 single point with a search for lower states in our DFT code (289 atoms): 1,948 s on 60 vCPUs (AMD EPYC)."]}